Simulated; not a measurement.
{"property": "adsorption energy", "adsorbate": "CH4", "adsorbate_name": "methane", "adsorbate_formula": "CH4", "surface": "amorphous SiO₂ with 4.1 OH per nm²", "series": ["Adsorption of the hydrides of C, N, O and F on amorphous SiO₂ with 4.1 OH per nm², changing the element", "Adsorption of the fluoromethanes on amorphous SiO₂ with 4.1 OH per nm², changing the number of F", "Adsorption of CHx on amorphous SiO₂ with 4.1 OH per nm², changing the number of H", "Adsorption of compounds of C on amorphous SiO₂ with 4.1 OH per nm², changing the ligands", "Adsorption of the compounds MH4 on amorphous SiO₂ with 4.1 OH per nm², changing the central atom M", "Adsorption of CH4 on hydroxylated amorphous oxides, changing the oxide", "Adsorption of CH4 on hydroxylated SiO₂, changing its form and face", "Adsorption of CH4 on the metals, nitrides and oxides that meet in selective deposition, changing the surface", "Adsorption of CH4 on amorphous SiO₂, changing how the surface is ended"], "definition": "The energy of the slab with one adsorbate, less those of the relaxed clean slab and the free adsorbate, so that a negative one means binding. It has no zero-point, thermal or spin–orbit term.", "method": "Plane-wave PAW DFT, with a dipole correction and Gaussian smearing of 0.01 eV, extrapolated to none. r²SCAN+rVV10 relaxed the slabs at a cutoff of 570 eV with the Γ point. rev-vdW-DF2, RPBE-D3, HSE06-D3 and ωB97M-V are self-consistent single points on those structures, at 510 eV (570 for ωB97M-V). D3 is the dftd3 library's, with zero damping for RPBE and Becke–Johnson damping for HSE06. The free adsorbate is in a box, at Γ. The DFT code's cutoffs are the middle of a smooth edge, and its single points have its search for lower electronic states. The slab's runs have no spin, and that with the adsorbate was tested for a magnetic state.", "slab": "The slab was cut from a glass that the learned potential PET-MAD-S 1.6 quenched from the melt, and that r²SCAN+rVV10 relaxed to zero stress. Its lower part is held, and the cut bonds there are capped with H or OH. That potential chose which silanols to condense, and annealed the top, and r²SCAN+rVV10 then chose among several forms. Its cell has 60 O, 29 Si and 12 H, and one adsorbate on one side, which is 0.69 per nm².", "search": "The learned potential PET-MAD with D3 proposed poses from 80 starts and 48 further moves. DFT took a few steps in 10 trials, and went on to relax 4. The search was for the whole molecule, and didn't look for its reactions, whose products may lie much lower. Starts were put in contact, so a barrier may lie between the gas and a structure here.", "known_errors": "Against 14 measured energies of small molecules on hydroxylated silica, r²SCAN+rVV10 failed our check. It missed them by 0.51 eV on average (95% of their mean), mostly binding too strongly, and changes between like cases by 0.30 eV (326%). The other methods' errors in the energies were 83% in rev-vdW-DF2, 78% in RPBE-D3, 101% in HSE06-D3 and 93% in ωB97M-V. All but one of those cases set a powder against the best site of a small patch of glass, which has deep hollows and strained Si. They leave out additions across a Si–O bond, by a rule made after the first results. On quartz, the one crystal, r²SCAN+rVV10's error was 5%. In 76 adsorptions of molecules on silicon and, less often, its oxide and nitride, mostly weak ones, the mean differences from our values corrected to CCSD(T) were 8% (0.05 eV) for r²SCAN+rVV10, 10% for rev-vdW-DF2, 12% for ωB97M-V, 15% for RPBE-D3 and 17% for HSE06-D3. In 70 random cases, two searches that were at least as thorough as this one differed by over 0.05 eV in five (by up to 1.2 eV, or about 50%), and in a sixth only one of them found a minimum with the molecule whole. So a lower structure is missed in a few per cent or more. In 25 cases, 1.3 to 2 times the area moved the energy by 0.02 eV on average (1%), and 0.19 at most. In 27 cases on nine crystalline faces, a slab half as thick again moved it by 0.01 eV on average (1%) and 0.08 at most, but on rutile TiO₂(110) the thickness moved it by up to 0.3 eV (12%). ", "notes": ["This is one patch of 1.5 nm² of one glass, whose sites differ from each other and from other patches'. It has strained small rings, and hollows about 5 Å deep.", "The energies here count from a higher, metastable form."], "adsorption_energy_eV": {"r²SCAN+rVV10": -0.23, "rev-vdW-DF2": -0.2, "RPBE-D3": -0.24, "HSE06-D3": -0.24, "ωB97M-V": -0.22}, "agreement": "The 5 functionals agree on the sign. They span 0.04 eV, or 17% of r²SCAN+rVV10's value.", "in_r²SCAN+rVV10": {"geometry": {"about": "A bond here is a distance within 0.4 Å of the sum of two covalent radii, or 0.3 Å with H.", "binding": "No atom of it is within bonding distance of the surface, and it has no ordinary hydrogen bond.", "pair_that_comes_nearest_to_a_bond_ang": {"adsorbate C to surface H": 2.29}, "height_of_its_lowest_C_over_the_outermost_O_ang": -0.45, "its_most_changed_bonds_free_and_adsorbed_ang": {"C–H": [[1.087, 1.089], [1.088, 1.09], [1.088, 1.09], [1.087, 1.088]]}, "largest_move_in_the_slab_but_for_H_ang": {"O": 0.03}, "shortest_distance_to_its_periodic_images_ang": 10.36}, "parts_of_the_energy_eV": {"straining_the_slab": 0.0, "straining_the_adsorbate": 0.0, "joining_the_two_in_those_shapes": -0.23}, "rVV10's_term_within_the_whole_eV": -0.11, "bader_charges_e": {"net_on_the_adsorbate's_atoms": 0.02}, "dipole_of_the_free_adsorbate_debye": 0.0, "shift_of_the_vacuum_level_on_adsorption_eV": -0.02, "vibrations": {"about": "Harmonic and unscaled. The slab is fixed. Modes against the surface are rough, and those under 100 cm⁻¹ aren't listed.", "free_per_cm": [3151, 3149, 3149, 3031, 1561, 1561, 1326, 1325, 1325], "adsorbed_per_cm": [3141, 3131, 3127, 3010, 1559, 1555, 1331, 1321, 1316, 186, 150, 122], "change_of_zero_point_energy_on_adsorption_eV": 0.04}, "structure": {"about": "In Å, from the slab's nearest atom, with z along the outward normal.", "cell_ang": [[12.048, 0.0, 0.0], [-0.184, 12.041, 0.0], [0.0, 0.0, 28.0]], "adsorbate": ["C 1.86 -1.31 -0.20", "H 1.54 -1.46 0.83", "H 2.19 -0.29 -0.35", "H 1.05 -1.57 -0.88", "H 2.70 -1.98 -0.41"], "nearest_atoms_of_the_slab": ["H 0.00 0.00 0.00", "O -0.60 -3.77 -0.17", "O -0.74 0.62 -0.07", "O 1.91 -0.13 -3.30", "O -1.11 -2.88 -2.52", "O 2.15 -2.79 -3.71", "O 2.17 2.46 -2.21", "Si 1.39 1.41 -3.18", "Si 1.50 -1.40 -4.26", "H -0.70 -4.34 0.60", "Si -1.54 -4.02 -1.46", "O -0.12 1.42 -2.57", "Si -0.65 1.89 -1.08", "O -0.11 -1.43 -4.37", "O 0.36 3.05 -0.50", "O 3.16 -5.13 -2.66"]}}, "orbital_levels_from_the_vacuum_eV": {"about": "A thin slab's edges differ from a thick crystal's, and may be those of either face. An empty level within 1.2 eV of the vacuum is left out.", "r²SCAN+rVV10": {"clean_slab_over_the_whole_zone": {"highest_filled": -8.15, "lowest_empty": -1.94}, "free_adsorbate": {"highest_filled": -9.78}, "with_the_adsorbate_on_the_mesh": {"highest_filled": -8.15, "lowest_empty": -1.9, "shares_of_those_on_the_adsorbate": [0.0, 0.03]}}, "HSE06": {"clean_slab_over_the_whole_zone": {"highest_filled": -9.09, "lowest_empty": -1.75}, "free_adsorbate": {"highest_filled": -10.58}, "with_the_adsorbate_on_the_mesh": {"highest_filled": -9.09, "lowest_empty": -1.7, "shares_of_those_on_the_adsorbate": [0.0, 0.04]}}}, "runs_below": "They are those on the slab with its adsorbate, and any that ran out of memory. The references' had like inputs, and are left out with their warnings. The first steps were stopped after six on purpose, which the DFT code can call a failure.", "run_times": ["search for poses with the learned potential PET-MAD-S 1.6.0 and D3 (106 atoms): 1,591 s on 16 vCPUs (AMD EPYC).", "r²SCAN+rVV10 first steps from several poses in the DFT code, 3 runs (106 atoms): 127 to 237 s each on 8 vCPUs (AMD EPYC).", "r²SCAN+rVV10 relaxation, 4 runs (106 atoms): 54 to 144 s each on 8 vCPUs (AMD EPYC).", "r²SCAN+rVV10 forces at displaced structures, for vibrations, in the DFT code (106 atoms): 997 s on 8 vCPUs (AMD EPYC).", "r²SCAN+rVV10 single point, 2 runs (106 atoms): 109 to 177 s each on 8 vCPUs (AMD EPYC).", "rev-vdW-DF2 and RPBE single points (106 atoms): 43 s on 8 vCPUs (AMD EPYC).", "HSE06 single point (106 atoms): 13 s on one H200.", "ωB97M-V single point (106 atoms): 15 s on one H200."]}